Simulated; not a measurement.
{"material": "amorphous Zn₅₃In₃₄Al₁₃ oxide", "nominal_atomic_percent": {"Al": 5.82, "In": 15.21, "O": 55.26, "Zn": 23.71}, "how_its_cells_were_made": "The learned potential PET-MAD-S 1.6 cooled 6 melts of about 100 atoms (starting temperature 2700 to 3200 K) at 60 to 69 K/ps, with its pressure corrected to DFT's, to 45% of their starting temperature, and then to 300 K in a few ps. VASP, in r²SCAN+rVV10 without spin, then relaxed each glass's atoms and volume at 0 K. Springs kept the hot anions from pairing. So fast a quench leaves more disorder than a real glass has, and the composition may really crystallise or unmix.", "cell": "Number 4 of 6. One cell's values scatter about the glass's.", "atoms_in_the_cell": {"Al": 6, "In": 16, "O": 57, "Zn": 24}, "structure": {"method": "A learned potential's quench, last relaxed in r²SCAN+rVV10 by our DFT code.", "cubic_cell_side_angstrom": 10.78, "positions_angstrom": {"Al": [[3.17, 5.42, 6.0], [6.99, 9.21, 3.97], [8.64, 3.61, 2.42], [2.86, 2.3, 3.72], [4.71, 0.15, 4.1], [4.38, 7.72, 2.96]], "In": [[1.1, 1.74, 9.14], [7.9, 9.41, 9.24], [1.62, 6.97, 10.31], [3.9, 4.06, 9.43], [5.86, 1.25, 9.43], [9.04, 1.48, 10.53], [8.7, 4.91, 5.79], [0.18, 1.31, 2.87], [5.79, 6.47, 5.59], [0.13, 9.36, 8.03], [0.75, 7.34, 2.68], [5.65, 4.39, 3.32], [5.1, 7.0, 0.06], [7.09, 4.05, 10.61], [3.74, 1.83, 1.01], [8.96, 6.74, 0.06]], "O": [[7.4, 10.03, 2.46], [8.48, 8.53, 4.57], [1.5, 5.15, 5.6], [8.33, 5.32, 9.43], [2.77, 7.08, 3.24], [3.23, 5.78, 10.76], [6.39, 10.43, 8.12], [0.01, 5.73, 10.27], [8.12, 5.11, 1.56], [9.99, 3.69, 7.06], [10.3, 3.05, 1.97], [4.52, 4.81, 5.06], [9.34, 3.78, 4.16], [7.27, 0.08, 10.66], [3.67, 7.18, 6.09], [9.54, 6.46, 6.93], [1.27, 2.73, 4.29], [5.65, 5.33, 9.66], [3.86, 1.47, 4.89], [6.55, 7.68, 7.12], [9.91, 0.7, 8.71], [0.42, 9.51, 3.16], [5.07, 0.69, 2.42], [7.9, 2.49, 1.14], [7.62, 1.94, 6.4], [9.55, 0.63, 4.24], [10.36, 6.36, 4.14], [4.33, 0.21, 10.49], [6.86, 4.94, 6.87], [7.54, 2.55, 9.09], [1.15, 5.27, 2.0], [2.38, 2.85, 10.46], [5.0, 6.02, 2.17], [0.76, 8.83, 6.01], [8.87, 9.6, 7.22], [4.29, 8.17, 9.19], [1.45, 7.69, 8.4], [5.78, 7.94, 4.01], [3.74, 3.4, 2.64], [10.16, 0.27, 1.1], [7.28, 5.67, 4.3], [9.45, 7.68, 1.85], [2.28, 1.04, 2.45], [7.08, 2.88, 3.4], [5.25, 2.91, 0.01], [3.28, 5.11, 7.75], [7.1, 7.71, 10.21], [1.47, 10.44, 9.4], [3.61, 9.53, 3.92], [1.82, 2.01, 7.26], [1.59, 8.5, 0.97], [9.81, 8.67, 9.82], [4.73, 2.41, 8.0], [4.67, 8.55, 1.42], [3.58, 10.07, 7.13], [10.42, 3.05, 9.89], [6.22, 10.49, 4.93]], "Zn": [[0.37, 9.73, 0.12], [3.25, 7.05, 8.03], [7.38, 0.02, 6.5], [8.42, 7.9, 6.43], [0.95, 3.32, 6.2], [2.76, 8.95, 5.66], [3.09, 5.33, 2.02], [10.18, 9.65, 4.85], [9.03, 2.14, 7.75], [6.92, 6.21, 8.45], [9.28, 9.61, 2.15], [2.29, 9.76, 2.49], [0.54, 4.05, 0.57], [8.57, 6.66, 3.27], [0.42, 6.8, 5.93], [10.04, 4.76, 8.71], [6.29, 3.18, 7.22], [5.76, 10.03, 0.98], [3.54, 1.26, 6.85], [0.43, 4.5, 3.68], [3.29, 9.85, 9.28], [8.42, 2.09, 4.7], [5.18, 9.02, 7.55], [6.94, 1.22, 2.28]]}}, "density": {"method": "The volume that VASP's r²SCAN+rVV10 gave after the learned potential's quench.", "known_error": "It was 4% from the measured density (root mean square) in 45 oxide glasses and dense films.", "g_per_cm3": 5.94}, "thermal_conductivity": {"method": "Calculated by the harmonic theory of Allen and Feldman, in r²SCAN+rVV10 without spin, by our plane-wave PAW DFT code. That relaxed the cell's atoms again at its volume, to 0.003 eV/Å, and found its force constants by perturbation theory, at 500 eV and Γ. They were interpolated to 4×4×4 wavevectors, with the long-ranged forces of the Born charges. A mode's diffusivity sums its couplings to the others by the heat flux, and we gave that sum's delta function a Gaussian's standard deviation of 1 meV, which is four spacings of the lower half of the modes. The modes have Bose–Einstein statistics, and the structure is frozen at every temperature. Anharmonicity, the long free paths of sound waves, any electrons' heat and a film's interfaces are left out.", "known_error": "It usually reads low, and it failed its check on films. For about 55 bulk oxide glasses at room temperature, it gave a median 0.8 of the measured value, and 0.65 to 1.1 for eight in ten. About a quarter of those were measured as diffusivities, which we multiplied by our own heat capacities. For 19 oxide and nitride films the median was 0.8 too, but that range was 0.5 to 1.6, and it predicted the changes between one laboratory's films no better than assuming none. In–Zn and In–Ga–Zn oxides read 0.45 to 0.75, and no oxide of Hf or Zr could be checked. Other temperatures are nearly unchecked, and the cold values can be much lower still, as Si₃N₄'s was at 100 K.", "at_300_k_w_per_m_k": 0.803, "along_x_y_and_z_at_300_k_w_per_m_k": [0.834, 0.826, 0.751], "by_temperature_w_per_m_k": {"100 K": 0.443, "150 K": 0.589, "200 K": 0.689, "250 K": 0.757, "300 K": 0.803, "400 K": 0.859, "500 K": 0.888, "600 K": 0.906}}, "dielectric_response": {"method": "Perturbation theory in r²SCAN+rVV10 by our DFT code, on a shifted 2×2×2 mesh, with the ions' part from the harmonic modes at Γ. One soft mode can dominate that part in a cell.", "known_error": "These weren't themselves checked against measurements. In 356 oxide cells both constants were a median 2% above those of a method in VASP, whose static constant erred by about 25% against measured oxides. That one was 1.6 to 1.8 times too high for five of nine films with much La or Zr, and only 0.4 to 0.6 of the four highest measured constants, those of Nb₂O₅, SrTa₂O₆, LaLuO₃ and a bismuth borate.", "electronic_dielectric_constant": 4.17, "static_dielectric_constant": 15.3, "mean_born_charges_e": {"Al": 2.75, "In": 3.2, "O": -2.09, "Zn": 2.14}}, "run_times": ["r²SCAN+rVV10 relaxation, perturbation theory with a field and Allen–Feldman sums in our DFT code (103 atoms): 585 s on 16 vCPUs (AMD EPYC)."]}